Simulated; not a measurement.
{"formula": "In5I5Br", "space_group": "C2/m", "property": "plasma frequency and Fermi velocity", "method": {"name": "r²SCAN+rVV10", "program": "The DFT code and BoltzTraP2 26.3.1", "known_error": "In our tests on 28 metals, its plasma frequencies missed the measured ones by 13% in the median and were mostly too high, most of all in the magnets Fe and FeSn, at 1.7 and 2.6 times the measured."}, "notes": ["BoltzTraP2 interpolated the bands from 431 irreducible k-points. The sums over the Fermi surface are at 300 K, without spin–orbit coupling. The plasma frequency is Drude's, unscreened. All electrons are taken to have one mean free path λ, which isn't calculated. Correlations that make electrons heavier are left out."], "values": {"plasma_frequency_eV": 2.15, "rms_fermi_velocity_1e5_m_per_s": 5.21, "resistivity_times_mean_free_path_1e-16_ohm_m2": 56.7, "lowest_plasma_frequency_eV": 1.07, "highest_plasma_frequency_eV": 3.21, "resistivity_times_mean_free_path_along_best_axis_1e-16_ohm_m2": 26.0, "resistivity_times_mean_free_path_along_worst_axis_1e-16_ohm_m2": 233}, "structure": {"cell": {"a": 14.831, "b": 6.526, "c": 9.364, "beta": 108.29}, "sites": [["In", "2a", 0, 0, 0], ["In", "4i", 0.3415, 0, 0.6695], ["In", "4i", 0.3425, 0, 0.1739], ["I", "2d", 0, 0.5, 0.5], ["I", "4i", 0.1689, 0, 0.8299], ["I", "4i", 0.1714, 0, 0.34], ["Br", "2b", 0, 0.5, 0]], "relaxed_in": "r²SCAN+rVV10", "starting_structure": "a calculated one from the Alexandria database"}, "ground_state": {"method": "r²SCAN+rVV10", "program": "dft", "energy_above_hull_meV_per_atom": 90, "magnetic_order": "none"}, "notes_on_the_results": {"notes": ["The plasma frequency is 3.21 eV along b, 1.58 at 9° from c and 1.07 at 9° from the normal to the bc plane, with a root mean square of 2.15. On their own k-mesh, these sums have 0.26 states per eV and atom at the Fermi level.", "The resistivity times λ is 26.0 × 10⁻¹⁶ Ω m² along b, 98.9 at 7° from c and 233 at 7° from the normal to the bc plane, with a harmonic mean of 56.7.", "The remaining notes are on the crystal's structure and ground state.", "The ground state's Fermi level lies about 0.7 eV below a gap of about 0.8 eV, with 1 hole between them for every 11 atoms."]}, "run_times": {"this_property": ["r²SCAN+rVV10 single point with band energies, 5 runs (11 atoms, 120 k-points): from 17 s (bands at 58 k-points) to 52 s (bands at 320 k-points) on 16 vCPUs (Intel Xeon), summing to 3.0 min.", "BoltzTraP2, band interpolation and Boltzmann transport, 3 runs (11 atoms, 4 bands): from 2 s (58 irreducible k-points) to 2 s (431 irreducible k-points) on 4 vCPUs (AMD EPYC), summing to 6 s.", "Together these used 49 vCPU-minutes."]}}